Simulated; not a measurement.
{"material": "I4/mmm MoSi₂(001) on Cmce Ga(001)", "family": "joints between two conductors", "design": {"substrate": "Ga", "film": "MoSi2", "fit": 1}, "method": "One abrupt interface between two stoichiometric slabs in vacuum, at 0 K, with the film strained to the substrate. Indices are on the axes of each space group's standard setting. Each crystal was relaxed beforehand in r²SCAN+rVV10 in VASP. The learned potential PET-MAD ranked its faces and endings, and with D3 chose the arrangement, and but for magnetic metals and some other magnets set the film's thinning and inner displacements and each slab's far face, which DFT holds as they are. r²SCAN+rVV10 in our DFT code (PAW, 480 eV, dipole correction) relaxed up to 6 Å on each side of the interface, and the same atoms of each slab alone, for up to three pairs of endings. The values are those of the pair with the highest work of separation less the cost of its two cuts, which is the potential's less what the bare slabs gain in DFT.", "check_against_measurements": {"summary": "The works were compared with published values for 30 pairs. The 6 pairs of solid elements, whose values rest on estimated surface energies, were 0.27 J/m² off (root mean square), but the 24 of a metal on a carbide, nitride or boride, mostly measured as liquid drops and then raised by 28% (the median by which the solid metals' calculated surface energies exceed their liquids' measured surface tensions), were 1.3 J/m² too high on average, and their differences hardly beat predicting none (1.15 against 1.26 J/m²). The work functions of 41 faces, nearly all of elements, were 0.31 eV off, and 0.11 eV too low on average. Works between other compounds, and the distance, are unchecked. About a fifth of the library was added after this comparison: most of its magnets, ordered alloys and semimetals, every crystal of over 24 atoms, and those with Pr, Nd or a noble gas.", "properties": {"work of separation": {"bar": "missed, with an error in a change of 1.18 J/m², against a bar of 0.45 and 1.44 for predicting no change", "least_change_taken_as_resolved": "1.45 J/m²"}, "contact potential": {"bar": "missed, with an error in a change of 0.41 eV, against a bar of 0.30 and 0.82 for predicting no change", "least_change_taken_as_resolved": "0.45 eV"}}}, "warnings": ["Nothing tests how far the two crystals would react in time, or whether this interface could be grown. Other faces, endings or oxygen contents can give very different values."], "substrate": {"formula": "Ga", "space_group": "Cmce", "lattice_lengths_A": [4.465, 7.564, 4.483], "face": "(001)", "cells_in_the_ending": 1, "outer_planes_before_relaxing": "Ga, Ga at 0.8 Å, Ga at 2.2 Å, Ga at 3.0 Å", "bare_work_function_eV": 4.2}, "film": {"formula": "MoSi2", "space_group": "I4/mmm", "lattice_lengths_A": [3.198, 3.198, 7.817], "face": "(001)", "cells_in_the_ending": 1, "outer_planes_before_relaxing": "Si, Mo at 1.3 Å, Si at 2.6 Å", "on_the_relaxed_bare_face": "each element's outermost atom lies at a depth of 0.0 Å for Si and 1.2 Å for Mo", "note": "The lattice lengths are the unstrained crystal's, and the bare levels the strained film's.", "bare_work_function_eV": 4.61}, "fit": "5 cells of MoSi₂(001) on 3 of Ga(001), with [110] along [100], in 50.7 Å² and 81 atoms; the film is strained by +0.4% and −1.3% in the plane and +0.4% along its normal", "values": {"work_of_separation_J_per_m2": 1.93, "shortest_distance_across_A": 2.43, "contact_potential_eV": 0.4}, "standard_errors": {}, "definitions": {"work_of_separation_J_per_m2": "The energy to part the interface into two relaxed slabs, with the film still strained.", "shortest_distance_across_A": "The shortest distance between an atom of the substrate and one of the film.", "contact_potential_eV": "The film's work function less the substrate's, on the bare faces that join."}, "search": ["the learned potential PET-MAD, with D3's dispersion, relaxed 32 placings, and has a work of separation of 1.75 J/m² for this one", "Ga ends, before relaxing and in one cell of its face, in Ga, Ga at 0.8 Å, Ga at 2.2 Å, Ga at 3.0 Å", "MoSi₂ ends, before relaxing and in one cell of its face, in Si, Mo at 1.3 Å, Si at 2.6 Å"], "other_endings": [], "bonding": "shortest distance across 2.43 Å (Si–Ga, the film's atom first); contacts within 1.17 times their covalent radii and 0.7 Å of both atoms' shortest: Si–Ga 21.7 per nm² at 2.43–2.71 Å, Mo–Ga 3.9 per nm² at 2.78 Å", "structure": {"cell_A": [[2.269, 3.845, 0.0], [-10.905, 3.845, 0.0], [0.0, 0.0, 38.4]], "symbols": "Ga Ga Ga Ga Ga Ga Ga Ga Ga Ga Ga Ga Ga Ga Ga Ga Ga Ga Ga Ga Ga Ga Ga Ga Ga Ga Ga Ga Ga Ga Ga Ga Ga Ga Ga Ga Si Mo Si Si Mo Si Si Mo Si Si Mo Si Si Mo Si Si Mo Si Si Mo Si Si Mo Si Si Mo Si Si Mo Si Si Mo Si Si Mo Si Si Mo Si Si Mo Si Si Mo Si", "substrate_atoms": 36, "positions_from_the_learned_potential_A": [[-6.6, 5.72, 7.44], [-4.38, 4.54, 7.41], [-7.66, 7.21, 9.43], [-3.24, 4.57, 9.97], [-6.4, 6.37, 11.61], [-4.36, 5.17, 12.33], [-7.62, 7.09, 13.82], [-3.13, 4.46, 14.56], [-6.36, 6.42, 16.05], [-4.36, 5.18, 16.78], [-7.68, 7.08, 18.16], [-2.43, 5.11, 18.83], [-0.09, 1.88, 7.44], [-8.78, 4.54, 7.41], [-1.15, 3.37, 9.43], [-7.64, 4.57, 9.97], [0.12, 2.52, 11.61], [-8.76, 5.17, 12.33], [-1.11, 3.25, 13.82], [-7.5, 4.48, 14.55], [0.03, 2.63, 16.08], [-8.83, 5.24, 16.68], [-1.04, 3.03, 18.49], [-8.12, 4.73, 19.18], [-4.48, 1.88, 7.44], [0.01, 4.54, 7.41], [-5.54, 3.37, 9.43], [-1.12, 0.73, 9.97], [-4.27, 2.52, 11.61], [-2.24, 1.32, 12.33], [-5.5, 3.25, 13.82], [-1.0, 0.63, 14.57], [-4.35, 2.56, 16.26], [-2.25, 1.33, 16.89], [-5.24, 3.83, 18.76], [-1.05, 0.43, 19.18], [-7.61, 6.81, 30.99], [-8.75, 4.89, 29.74], [-7.62, 6.81, 28.49], [-8.75, 4.89, 27.18], [-7.62, 6.82, 25.9], [-8.76, 4.9, 24.61], [-7.62, 6.83, 23.3], [-8.74, 4.91, 21.98], [-7.55, 6.81, 20.73], [-2.89, 1.43, 30.99], [-1.75, 3.35, 29.74], [-2.89, 1.43, 28.49], [-1.75, 3.35, 27.18], [-2.89, 1.43, 25.9], [-1.75, 3.35, 24.62], [-2.88, 1.42, 23.32], [-1.76, 3.36, 22.08], [-2.89, 1.47, 20.78], [0.2, 2.2, 30.99], [1.34, 4.12, 29.74], [0.2, 2.2, 28.49], [1.33, 4.12, 27.18], [0.2, 2.2, 25.9], [1.34, 4.13, 24.61], [0.21, 2.21, 23.29], [1.35, 4.14, 21.98], [0.16, 2.26, 20.71], [-6.79, 3.74, 30.99], [-5.66, 5.66, 29.74], [-6.8, 3.74, 28.49], [-5.66, 5.66, 27.18], [-6.8, 3.74, 25.9], [-5.67, 5.66, 24.63], [-6.81, 3.74, 23.36], [-5.66, 5.65, 22.09], [-6.75, 3.66, 20.85], [-3.71, 4.51, 30.99], [-4.84, 2.58, 29.74], [-3.71, 4.51, 28.49], [-4.84, 2.59, 27.18], [-3.71, 4.51, 25.9], [-4.84, 2.58, 24.63], [-3.71, 4.49, 23.36], [-4.85, 2.56, 22.09], [-3.76, 4.46, 20.82]], "relaxed_positions_A": [[-6.6, 5.72, 7.44], [-4.38, 4.54, 7.41], [-7.66, 7.21, 9.43], [-3.24, 4.57, 9.97], [-6.4, 6.37, 11.61], [-4.36, 5.17, 12.33], [-7.62, 7.09, 13.82], [-3.12, 4.46, 14.59], [-6.34, 6.38, 16.03], [-4.39, 5.12, 16.8], [-7.7, 7.04, 18.14], [-2.38, 5.2, 18.96], [-0.09, 1.88, 7.44], [-8.78, 4.54, 7.41], [-1.15, 3.37, 9.43], [-7.64, 4.57, 9.97], [0.12, 2.52, 11.61], [-8.76, 5.17, 12.33], [-1.11, 3.25, 13.82], [-7.51, 4.45, 14.58], [0.01, 2.58, 16.11], [-8.83, 5.19, 16.72], [-1.16, 3.02, 18.62], [-8.23, 4.75, 19.29], [-4.48, 1.88, 7.44], [0.01, 4.54, 7.41], [-5.54, 3.37, 9.43], [-1.12, 0.73, 9.97], [-4.27, 2.52, 11.61], [-2.24, 1.32, 12.33], [-5.5, 3.25, 13.82], [-1.01, 0.59, 14.61], [-4.39, 2.5, 16.35], [-2.26, 1.26, 16.97], [-5.27, 3.92, 18.85], [-1.0, 0.39, 19.22], [-7.58, 6.82, 31.06], [-8.71, 4.9, 29.81], [-7.58, 6.82, 28.56], [-8.71, 4.9, 27.25], [-7.58, 6.82, 25.98], [-8.72, 4.9, 24.67], [-7.59, 6.84, 23.34], [-8.7, 4.91, 22.02], [-7.48, 6.8, 20.76], [-2.85, 1.44, 31.06], [-1.72, 3.36, 29.81], [-2.85, 1.44, 28.56], [-1.72, 3.36, 27.25], [-2.85, 1.44, 25.98], [-1.71, 3.36, 24.67], [-2.83, 1.45, 23.35], [-1.72, 3.39, 22.09], [-2.8, 1.52, 20.8], [0.24, 2.21, 31.06], [1.37, 4.13, 29.81], [0.24, 2.21, 28.56], [1.37, 4.13, 27.25], [0.24, 2.21, 25.98], [1.38, 4.13, 24.67], [0.24, 2.22, 23.32], [1.38, 4.15, 22.0], [0.2, 2.26, 20.73], [-6.76, 3.74, 31.06], [-5.62, 5.67, 29.81], [-6.76, 3.75, 28.56], [-5.62, 5.67, 27.25], [-6.76, 3.75, 25.98], [-5.63, 5.67, 24.68], [-6.77, 3.74, 23.38], [-5.63, 5.65, 22.13], [-6.75, 3.65, 20.88], [-3.67, 4.51, 31.06], [-4.8, 2.59, 29.81], [-3.67, 4.51, 28.56], [-4.81, 2.59, 27.25], [-3.67, 4.52, 25.98], [-4.8, 2.59, 24.68], [-3.68, 4.5, 23.38], [-4.81, 2.57, 22.09], [-3.77, 4.51, 20.86]], "largest_force_eV_per_A": 0.048}, "run_times": ["structure search with the learned potential PET-MAD and D3 (81 atoms): 105 s on 16 vCPUs (Intel Xeon).", "r²SCAN+rVV10 relaxation of a slab in our DFT code, 3 runs (36 to 81 atoms): 74 to 197 s each on 16 vCPUs (AMD EPYC, Intel Xeon).", "r²SCAN+rVV10 single point of a slab in our DFT code, 3 runs (36 to 81 atoms): 60 to 201 s each on 16 vCPUs (Intel Xeon)."]}